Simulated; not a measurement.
{"formula": "LaAgO2", "space_group": "P6_3/mmc", "property": "phonon spectrum", "method": {"name": "harmonic phonons by finite displacements in r²SCAN", "program": "The DFT code for the forces and phonopy 4.13 for the interpolation, with our own scripts for the force constants and sums", "known_error": "In our tests of r²SCAN on insulators without moments, the highest optical frequency at Γ, without any longitudinal shift, was typically 1.3% from the measured one (91 crystals) and the entropy at 298 K 1.2% (62), with nine in ten within about 6 and 4%, but one soft polar mode was 30% too low."}, "notes": ["The force constants are from frozen waves at 8 distinct wavevectors, on a superlattice that is at least 15 Å across.", "The LO–TO splitting is from Born charges and ε∞ found by perturbation theory with r²SCAN.", "The sums over the modes are given whether or not the crystal survives to each temperature, and leave out anharmonicity and thermal expansion.", "An instability between the calculated wavevectors could be missed, as could a weak one to a uniform strain.", "The Debye temperature is that of a Debye spectrum with the same mean frequency, and can lie far from the usual one, which rests on the sound waves.", "The dispersion's lines are in the reciprocal axes of the conventional cell, and run from Γ up to the wave that doubles the primitive cell. A point with * is interpolated, which is least sure for the lowest branches, and can make a real mode imaginary. At ζ = 0 the longitudinal modes have their shift for that direction.", "The remaining notes are on the crystal's structure and ground state.", "r²SCAN puts Cu's and Ag's filled d levels too high, so such a compound's gap is typically 0.8 to 1.5 eV too narrow, and can close."], "structure": {"cell": {"a": 3.82, "c": 12.306}, "sites": [["Ag", "2c", "1/3", "2/3", 0.25], ["La", "2a", 0, 0, 0], ["O", "4f", "1/3", "2/3", 0.0843]], "relaxed_in": "r²SCAN", "starting_structure": "a calculated one from the Materials Project"}, "values": {"has_imaginary_modes": false, "highest_frequency_cm-1": 621, "optical_frequencies_at_gamma_cm-1": [24, 24, 70, 70, 85, 85, 132, 150, 178, 241, 241, 268, 268, 302, 302, 323, 323, 506, 569, 575, 621], "frequencies_at_zone_boundary_cm-1": {"A": [15, 15, 15, 15, 75, 75, 79, 79, 79, 79, 186, 186, 252, 252, 252, 252, 315, 315, 315, 315, 572, 572, 618, 618], "M": [28, 50, 52, 60, 63, 78, 108, 112, 124, 131, 212, 213, 266, 266, 279, 290, 291, 304, 418, 431, 496, 513, 523, 539], "L": [34, 34, 61, 61, 71, 71, 110, 110, 128, 128, 212, 212, 271, 271, 279, 279, 299, 299, 425, 425, 502, 502, 534, 534]}, "dispersion_cm-1": {"(ζ, 0, 0)": {"ζ = 0": [0, 0, 0, 24, 24, 70, 70, 85, 90, 132, 149, 178, 241, 241, 268, 302, 302, 323, 323, 428, 506, 569, 575, 621], "ζ = 1/8*": [14, 32, 49, 52, 66, 69, 75, 87, 106, 125, 150, 172, 245, 272, 292, 299, 299, 316, 320, 428, 509, 547, 567, 609], "ζ = 1/4": [31, 52, 54, 59, 67, 80, 96, 107, 115, 156, 156, 168, 251, 277, 280, 293, 301, 315, 366, 429, 514, 516, 546, 582], "ζ = 3/8*": [37, 46, 53, 58, 65, 87, 101, 107, 122, 140, 198, 200, 258, 268, 283, 287, 291, 310, 405, 430, 501, 520, 524, 554], "ζ = 1/2": [28, 50, 52, 60, 63, 78, 108, 112, 124, 131, 212, 213, 266, 266, 279, 290, 291, 304, 418, 431, 496, 513, 523, 539]}, "(ζ, ζ, 0)": {"ζ = 0": [0, 0, 0, 24, 24, 70, 70, 85, 90, 132, 149, 178, 241, 241, 268, 302, 302, 323, 323, 428, 506, 569, 575, 621], "ζ = 1/6*": [35, 49, 57, 58, 66, 97, 99, 112, 117, 153, 166, 173, 255, 276, 280, 294, 298, 316, 379, 427, 509, 516, 538, 572], "ζ = 1/4": [32, 52, 54, 57, 61, 79, 121, 125, 145, 150, 195, 196, 247, 274, 278, 291, 299, 313, 419, 436, 496, 509, 521, 539], "ζ = 1/3*": [25, 54, 54, 57, 58, 74, 121, 121, 181, 181, 183, 183, 239, 270, 285, 285, 307, 307, 436, 448, 493, 493, 524, 524], "ζ = 1/2": [28, 50, 52, 60, 63, 78, 108, 112, 124, 131, 212, 213, 266, 266, 279, 290, 291, 304, 418, 431, 496, 513, 523, 539]}, "(0, 0, ζ)": {"ζ = 0": [0, 0, 0, 24, 24, 70, 70, 85, 85, 132, 149, 201, 241, 241, 268, 268, 302, 302, 323, 323, 569, 575, 615, 621], "ζ = 1/8*": [4, 4, 19, 23, 23, 71, 71, 84, 84, 124, 157, 200, 242, 242, 266, 266, 304, 304, 322, 322, 570, 575, 615, 621], "ζ = 1/4*": [8, 8, 21, 21, 38, 73, 73, 83, 83, 109, 167, 197, 244, 244, 262, 262, 307, 307, 321, 321, 570, 574, 616, 620], "ζ = 3/8*": [11, 11, 18, 18, 57, 76, 76, 81, 81, 92, 177, 192, 248, 248, 257, 257, 311, 311, 318, 318, 571, 573, 617, 620], "ζ = 1/2": [15, 15, 15, 15, 75, 75, 79, 79, 79, 79, 186, 186, 252, 252, 252, 252, 315, 315, 315, 315, 572, 572, 618, 618]}}, "density_of_states": {"bin_width_cm-1": 40, "percent_of_modes": [4, 19, 8, 10, 6, 2, 11, 14, 1, 1, 6, 0, 7, 7, 2, 0]}, "mean_frequency_cm-1": 243, "mean_frequency_by_element_cm-1": {"Ag": 102, "La": 130, "O": 370}, "debye_temperature_of_the_mean_frequency_K": 467, "widest_gap_cm-1": 44, "branch_groups": [{"branches": 12, "range_cm-1": [0, 213], "kinetic_energy_percent": {"La": 47, "Ag": 47}}, {"branches": 8, "range_cm-1": [239, 448], "kinetic_energy_percent": {"O": 95}}, {"branches": 4, "range_cm-1": [492, 621], "kinetic_energy_percent": {"O": 93}}], "zero_point_energy_meV_per_atom": 45.2, "vibrational_free_energy_meV_per_atom": {"50 K": 44, "100 K": 40, "200 K": 22, "298 K": -5, "600 K": -128, "1000 K": -349}, "vibrational_entropy_J_per_K_mol_atoms": {"50 K": 5.0, "100 K": 11.6, "200 K": 22.5, "298 K": 30.5, "600 K": 46.6, "1000 K": 59.0}, "isochoric_heat_capacity_J_per_K_mol_atoms": {"50 K": 7.1, "100 K": 12.5, "200 K": 18.7, "298 K": 21.5, "600 K": 24.0, "1000 K": 24.6}, "isochoric_specific_heat_at_298_K_J_per_g_K": 0.309, "mean_on_site_force_constant_N_per_m": {"Ag": 140, "La": 180, "O": 144}, "rms_displacement_along_one_axis_at_298_K_Å": {"Ag": 0.14, "La": 0.096, "O": 0.102}, "rms_displacement_along_one_axis_at_0_K_Å": {"Ag": 0.049, "La": 0.036, "O": 0.059}, "rms_displacement_by_axis_at_298_K_Å": {"Ag": {"c": 0.09, "perpendicular to c": 0.16}, "La": {"c": 0.129, "perpendicular to c": 0.075}, "O": {"c": 0.096, "perpendicular to c": 0.105}}}, "ground_state": {"method": "r²SCAN", "program": "dft", "energy_above_hull_meV_per_atom": 23, "magnetic_order": "none"}, "notes_on_the_results": {"notes": ["The optical frequencies at Γ are without the shift of the longitudinal modes, which takes none above the highest.", "The zone's boundary is listed only where a wave doubles the cell. The softest mode there has 61% of its kinetic energy on La, 25% on Ag and 14% on O, and moves the atoms mostly perpendicular to c."]}, "run_times": {"this_property": ["r²SCAN single point, 7 runs (8 atoms, 192 k-points): 9 to 29 s each on 4 vCPUs, summing to 2.4 min.", "r²SCAN single point, 28 runs: from 16 s (16 atoms, 96 k-points) to 52 s (32 atoms, 48 k-points) on 16 vCPUs (AMD EPYC), summing to 15 min.", "r²SCAN DFPT permittivity and Born charges with their ground state (8 atoms, 72 k-points, further k-points of its own for the field's response): 17 s on 4 vCPUs (Intel Xeon).", "phonopy, phonon spectrum and thermal properties from given force constants (8 atoms): 3 s on 4 vCPUs (AMD EPYC).", "phonopy, phonon density of states from given force constants (8 atoms): 2 s on 4 vCPUs (AMD EPYC).", "phonopy, phonon dispersion from given force constants (8 atoms): 2 s on 4 vCPUs (AMD EPYC).", "Together these used 4.1 vCPU-hours."]}}